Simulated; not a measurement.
{"formula": "BaTa2V2O11", "space_group": "R-3m", "property": "infrared spectrum", "method": {"name": "r²SCAN, from the harmonic vibrations at Γ and the Born charges", "program": "dft", "known_error": "In our tests of r²SCAN on 200 measured infrared and Raman lines of 41 crystals, half of the frequencies were within 1.6% and nine in ten within 7%, soft ones worst, but no intensity was compared with a measurement."}, "notes": ["By symmetry, the optical modes are 5A1g + 6Eg, seen in Raman spectra alone; 7A2u + 9Eu, seen in infrared spectra alone; and 2A1u + A2g, seen in neither.", "Only a few kinds of bond are examined in naming a mode's motion, so it may also stretch others.", "The lines are at their harmonic, transverse frequencies, and a negative one is imaginary. Stability away from Γ wasn't calculated. Intensities are areas, averaged over directions and for a mole of the formula as it's written. A relative one has the largest as 100, and is null where symmetry forbids the line. Brackets give the direction of the field that is absorbed. Only the main shares of the kinetic energy are given.", "The values leave out spin–orbit coupling.", "The remaining notes are on the crystal's structure and ground state.", "In our tests on thirteen oxides of pentavalent V, the gap in r²SCAN was from 13% narrower than the measured one to 30% wider, and more often wider.", "With spin–orbit coupling a gap in r²SCAN is usually too narrow, so it needn't be nearer the real one than the gap without."], "caution": "Some of these results are doubtful; see the notes after them.", "values": {"infrared_active_lines": 16, "strongest_line_cm-1": null, "as_calculated_for_the_unstable_structure": {"strongest_line_cm-1": 638, "its_intensity_km_per_mol": 11105, "total_intensity_km_per_mol": 27703, "highest_polar_longitudinal_frequency_cm-1": 1057, "lines": [{"frequency_cm-1": -36, "symmetry": "Eu (⊥ c)", "relative_intensity": 0, "raman_active": false, "kinetic_energy": "O 48%, Ba 42%"}, {"frequency_cm-1": -26, "symmetry": "A1u", "relative_intensity": null, "raman_active": false, "kinetic_energy": "O 100%"}, {"frequency_cm-1": 80, "symmetry": "Eu (⊥ c)", "relative_intensity": 2, "raman_active": false, "kinetic_energy": "O 54%, Ba 35%"}, {"frequency_cm-1": 115, "symmetry": "A2g", "relative_intensity": null, "raman_active": false, "kinetic_energy": "O 100%", "motion": "turns VO₄ groups"}, {"frequency_cm-1": 129, "symmetry": "Eg", "relative_intensity": null, "raman_active": true, "kinetic_energy": "O 64%, V 29%", "motion": "shifts VO₄ groups"}, {"frequency_cm-1": 132, "symmetry": "A2u (∥ c)", "relative_intensity": 3, "raman_active": false, "kinetic_energy": "Ba 79%"}, {"frequency_cm-1": 145, "symmetry": "Eu (⊥ c)", "relative_intensity": 35, "raman_active": false, "kinetic_energy": "O 49%, Ta 33%, V 16%", "motion": "shifts VO₄ groups"}, {"frequency_cm-1": 148, "symmetry": "A1u", "relative_intensity": null, "raman_active": false, "kinetic_energy": "O 100%", "motion": "turns VO₄ groups"}, {"frequency_cm-1": 179, "symmetry": "A1g", "relative_intensity": null, "raman_active": true, "kinetic_energy": "V 41%, Ta 30%, O 29%", "motion": "shifts VO₄ groups"}, {"frequency_cm-1": 181, "symmetry": "Eu (⊥ c)", "relative_intensity": 6, "raman_active": false, "kinetic_energy": "O 97%"}, {"frequency_cm-1": 197, "symmetry": "Eg", "relative_intensity": null, "raman_active": true, "kinetic_energy": "O 90%", "motion": "turns VO₄ groups"}, {"frequency_cm-1": 218, "symmetry": "A2u (∥ c)", "relative_intensity": 4, "raman_active": false, "kinetic_energy": "Ta 39%, V 36%, O 23%"}, {"frequency_cm-1": 240, "symmetry": "Eg", "relative_intensity": null, "raman_active": true, "kinetic_energy": "Ta 88%"}, {"frequency_cm-1": 271, "symmetry": "A1g", "relative_intensity": null, "raman_active": true, "kinetic_energy": "Ta 60%, V 27%"}, {"frequency_cm-1": 272, "symmetry": "Eu (⊥ c)", "relative_intensity": 6, "raman_active": false, "kinetic_energy": "O 97%"}, {"frequency_cm-1": 340, "symmetry": "A2u (∥ c)", "relative_intensity": 7, "raman_active": false, "kinetic_energy": "O 80%"}, {"frequency_cm-1": 344, "symmetry": "Eg", "relative_intensity": null, "raman_active": true, "kinetic_energy": "O 98%", "motion": "bends VO₄ groups"}, {"frequency_cm-1": 382, "symmetry": "Eu (⊥ c)", "relative_intensity": 0, "raman_active": false, "kinetic_energy": "O 98%", "motion": "bends VO₄ groups"}, {"frequency_cm-1": 404, "symmetry": "A2u (∥ c)", "relative_intensity": 0, "raman_active": false, "kinetic_energy": "O 96%", "motion": "bends VO₄ groups"}, {"frequency_cm-1": 421, "symmetry": "Eu (⊥ c)", "relative_intensity": 0, "raman_active": false, "kinetic_energy": "O 70%, V 30%", "motion": "bends VO₄ groups"}, {"frequency_cm-1": 425, "symmetry": "A1g", "relative_intensity": null, "raman_active": true, "kinetic_energy": "O 89%", "motion": "bends VO₄ groups"}, {"frequency_cm-1": 429, "symmetry": "Eg", "relative_intensity": null, "raman_active": true, "kinetic_energy": "O 70%, V 29%", "motion": "bends VO₄ groups"}, {"frequency_cm-1": 638, "symmetry": "Eu (⊥ c)", "relative_intensity": 100, "raman_active": false, "kinetic_energy": "O 93%", "motion": "stretches Ta–O"}, {"frequency_cm-1": 738, "symmetry": "Eg", "relative_intensity": null, "raman_active": true, "kinetic_energy": "O 67%, V 32%", "motion": "stretches V–O antisymmetrically"}, {"frequency_cm-1": 739, "symmetry": "Eu (⊥ c)", "relative_intensity": 43, "raman_active": false, "kinetic_energy": "O 72%, V 28%", "motion": "stretches V–O antisymmetrically"}, {"frequency_cm-1": 829, "symmetry": "A2u (∥ c)", "relative_intensity": 39, "raman_active": false, "kinetic_energy": "O 84%, V 15%", "motion": "stretches V–O"}, {"frequency_cm-1": 950, "symmetry": "A1g", "relative_intensity": null, "raman_active": true, "kinetic_energy": "O 94%", "motion": "stretches V–O symmetrically"}, {"frequency_cm-1": 957, "symmetry": "A2u (∥ c)", "relative_intensity": 1, "raman_active": false, "kinetic_energy": "O 86%", "motion": "stretches V–O"}, {"frequency_cm-1": 976, "symmetry": "A1g", "relative_intensity": null, "raman_active": true, "kinetic_energy": "O 75%, V 25%", "motion": "stretches V–O antisymmetrically"}, {"frequency_cm-1": 1050, "symmetry": "A2u (∥ c)", "relative_intensity": 0, "raman_active": false, "kinetic_energy": "O 96%", "motion": "stretches Ta–O"}]}}, "structure": {"cell": {"a": 5.552, "c": 28.278}, "sites": [["Ba", "3a", 0, 0, 0], ["Ta", "6c", 0, 0, 0.1307], ["V", "6c", 0, 0, 0.3984], ["O", "6c", 0, 0, 0.3404], ["O", "9d", 0.5, 0, 0.5], ["O", "18h", 0.1614, 0.8386, 0.0832]], "relaxed_in": "r²SCAN", "starting_structure": "a calculated one, made by putting other elements into a structure from the Materials Project or the Crystallography Open Database and relaxing it with the learned potential PET-OMat"}, "ground_state": {"method": "r²SCAN", "program": "dft", "energy_above_hull_meV_per_atom": 0, "magnetic_order": "none"}, "notes_on_the_results": {"notes": ["No line or strength counts as a value, since the structure is unstable.", "The Born charges, as means over directions and each element's atoms, are 2.79 for Ba, 8.42 for Ta, 4.25 for V and −2.56 for O. A line's dipole needn't follow from the mean Born charges, since their principal values run from −7.01 to −0.86 for O.", "An imaginary frequency means that in r²SCAN the crystal would distort along that vibration. Moving the atoms along the vibration at 36i cm⁻¹ would lower the space group to Cm or C2, or further, depending on how its components are combined."]}, "run_times": {"this_property": ["r²SCAN DFPT Γ-point phonons, permittivity and Born charges with their ground state (16 atoms, 32 k-points, further k-points of its own for the field's response): 28 s on 16 vCPUs (AMD EPYC).", "r²SCAN DFPT Γ-point phonons with their ground state (16 atoms, 196 k-points): 60 s on 16 vCPUs (AMD EPYC).", "Together these used 23 vCPU-minutes."]}}